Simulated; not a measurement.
{"series": "Capture at the (+2/+1) level of W_In in crystalline InGaZnO₄, with Ga and Zn ordered in rows, alone and with a neighbouring defect", "what_changes": "the neighbour", "about": "These values are gathered from the members' own records, and the series may have further members that aren't given here. A pair of members is compared in the methods that have both. The methods disagree on it if two put it in opposite orders, each by more than any stated margin, and it's otherwise too close to tell if one is within that margin. Signs are counted likewise. A percentage is null where the mean size is within the margin. Agreement between methods doesn't show that they're right.", "quantities": [{"quantity": "the level above the valence band, in eV", "methods_and_checks": ["DFT, in supercells of 120 to 224 sites, with the screened hybrid HSE06, r²SCAN with 1/ε∞ of exact exchange (DD-r²SCAN), the middle-range hybrid HISS and plain r²SCAN. Each has its own band edges and its own curves, along the line between the two charges' minima. A small v is a vacancy. HSE06's levels passed their lab check, missing 55 measured ones, mostly in Si, Ge and GaN, by 0.13 eV on average (10% of the gap), while HISS's and r²SCAN's failed it. HSE06's differences within a host missed by 0.14 eV, nearly their own mean size, its only three in oxides were about 0.4 eV too shallow, and no gate oxide or silicon nitride was checked."], "members": [{"member": "W_In", "note": "It lies on site 1 of In's 2 kinds (6 O at a mean 2.19 Å in the crystal).", "HSE06": 2.62, "DD-r²SCAN": 3.06, "HISS": 3.03, "r²SCAN": 1.79}, {"member": "W_In–v_Ga", "note": "It lies on site 2 of In's 2 kinds (6 O at a mean 2.19 Å in the crystal). It's outside the gap in r²SCAN.", "HSE06": 0.69, "DD-r²SCAN": 1.35, "HISS": 1.24, "r²SCAN": -0.09}, {"member": "W_In–v_Zn", "note": "It lies on site 1 of In's 2 kinds (6 O at a mean 2.19 Å in the crystal). Its own record has further notes. It's outside the gap in r²SCAN.", "HSE06": 0.39, "DD-r²SCAN": 1.07, "HISS": 0.97}, {"member": "N_O–W_In", "note": "It lies on site 1 of In's 2 kinds (6 O at a mean 2.19 Å in the crystal) and site 2 of O's 4 kinds (1 Ga and 3 In at a mean 2.15 Å in the crystal).", "HSE06": 2.47, "DD-r²SCAN": 2.93, "HISS": 2.87, "r²SCAN": 1.65}, {"member": "W_In–F_i", "note": "It lies on site 1 of In's 2 kinds (6 O at a mean 2.19 Å in the crystal). Its own record has further notes.", "HSE06": 2.35, "DD-r²SCAN": 2.79, "HISS": 2.74, "r²SCAN": 1.53}, {"member": "Mg_Zn–W_In", "note": "It lies on site 1 of In's 2 kinds (6 O at a mean 2.19 Å in the crystal). It's outside the gap in r²SCAN.", "HSE06": 2.63, "DD-r²SCAN": 3.07, "HISS": 3.04, "r²SCAN": 1.8}, {"member": "W_In–Zn_Ga", "note": "It lies on site 2 of In's 2 kinds (6 O at a mean 2.19 Å in the crystal).", "HSE06": 2.38, "DD-r²SCAN": 2.81, "HISS": 2.72, "r²SCAN": 1.59}], "agreement": {"margin": 0.03, "all methods": {"on_each_member's_sign": {"agree": 6}, "on_each_pair's_order": {"agree": 19, "disagree": 0, "too_close_to_tell": 2}}, "DD-r²SCAN against HSE06": {"on_each_member's_sign": {"agree": 7, "disagree": 0}, "on_each_pair's_order": {"agree": 19, "disagree": 0, "too_close_to_tell": 2}, "mean_difference": 0.507, "mean_absolute_difference_as_percent_of_the_mean_size": 26.2, "mean_absolute_difference_in_changes_between_members_as_percent_of_their_mean_size": 11.3}, "HISS against HSE06": {"on_each_member's_sign": {"agree": 7, "disagree": 0}, "on_each_pair's_order": {"agree": 19, "disagree": 0, "too_close_to_tell": 2}, "mean_difference": 0.44, "mean_absolute_difference_as_percent_of_the_mean_size": 22.8, "mean_absolute_difference_in_changes_between_members_as_percent_of_their_mean_size": 9.8}, "r²SCAN against HSE06": {"on_each_member's_sign": {"agree": 5}, "on_each_pair's_order": {"agree": 13, "disagree": 0, "too_close_to_tell": 2}, "mean_difference": -0.812, "mean_absolute_difference_as_percent_of_the_mean_size": 37.1, "mean_absolute_difference_in_changes_between_members_as_percent_of_their_mean_size": 3.5}}}, {"quantity": "the mean of the two charges' relaxation energies, in eV", "methods_and_checks": ["DFT, in supercells of 120 to 224 sites, with the screened hybrid HSE06, r²SCAN with 1/ε∞ of exact exchange (DD-r²SCAN), the middle-range hybrid HISS and plain r²SCAN. Each has its own band edges and its own curves, along the line between the two charges' minima. A small v is a vacancy. These missed their lab check: 20 in HSE06, mostly in GaN, were too large by 0.17 eV on average (53% of their mean), as an offset and not a factor, though changes within a host were good to 28%."], "members": [{"member": "W_In", "note": "It lies on site 1 of In's 2 kinds (6 O at a mean 2.19 Å in the crystal). HSE06's and r²SCAN's rest on an extended curve.", "HSE06": 0.93, "DD-r²SCAN": 1.01, "HISS": 1.08, "r²SCAN": 0.78}, {"member": "W_In–v_Ga", "note": "It lies on site 2 of In's 2 kinds (6 O at a mean 2.19 Å in the crystal). r²SCAN's rests on an extended curve.", "HISS": 1.31, "r²SCAN": 0.45}, {"member": "W_In–v_Zn", "note": "It lies on site 1 of In's 2 kinds (6 O at a mean 2.19 Å in the crystal). Its own record has further notes.", "HSE06": 1.17, "DD-r²SCAN": 1.38, "HISS": 1.53}, {"member": "N_O–W_In", "note": "It lies on site 1 of In's 2 kinds (6 O at a mean 2.19 Å in the crystal) and site 2 of O's 4 kinds (1 Ga and 3 In at a mean 2.15 Å in the crystal). r²SCAN's rests on an extended curve.", "DD-r²SCAN": 1.02, "HISS": 1.07}, {"member": "W_In–F_i", "note": "It lies on site 1 of In's 2 kinds (6 O at a mean 2.19 Å in the crystal). Its own record has further notes. r²SCAN's rests on an extended curve.", "HSE06": 1.05, "DD-r²SCAN": 1.14, "HISS": 1.18, "r²SCAN": 0.89}, {"member": "Mg_Zn–W_In", "note": "It lies on site 1 of In's 2 kinds (6 O at a mean 2.19 Å in the crystal). HSE06's and r²SCAN's rest on an extended curve.", "DD-r²SCAN": 1.02, "HISS": 1.09, "r²SCAN": 0.78}, {"member": "W_In–Zn_Ga", "note": "It lies on site 2 of In's 2 kinds (6 O at a mean 2.19 Å in the crystal). HSE06's and r²SCAN's rest on an extended curve.", "HSE06": 1.13, "DD-r²SCAN": 1.21, "HISS": 1.27, "r²SCAN": 0.93}]}, {"quantity": "the classical barrier to capturing an electron, in eV, where the level is in the gap and the curves give one under 2.5", "methods_and_checks": ["DFT, in supercells of 120 to 224 sites, with the screened hybrid HSE06, r²SCAN with 1/ε∞ of exact exchange (DD-r²SCAN), the middle-range hybrid HISS and plain r²SCAN. Each has its own band edges and its own curves, along the line between the two charges' minima. A small v is a vacancy. These missed their lab check: half of 16 in HSE06 were 0.12 to 2.3 eV where the measured activation energy is under 0.09, so a high one doesn't show that the real capture is slow."], "members": [{"member": "W_In", "note": "It lies on site 1 of In's 2 kinds (6 O at a mean 2.19 Å in the crystal). r²SCAN's rests on an extended curve.", "HSE06": 0.08, "DD-r²SCAN": 0.0, "HISS": 0.0}, {"member": "W_In–v_Ga", "note": "It lies on site 2 of In's 2 kinds (6 O at a mean 2.19 Å in the crystal). HSE06's, DD-r²SCAN's and HISS's rest on an extended curve."}, {"member": "W_In–v_Zn", "note": "It lies on site 1 of In's 2 kinds (6 O at a mean 2.19 Å in the crystal). Its own record has further notes."}, {"member": "N_O–W_In", "note": "It lies on site 1 of In's 2 kinds (6 O at a mean 2.19 Å in the crystal) and site 2 of O's 4 kinds (1 Ga and 3 In at a mean 2.15 Å in the crystal). DD-r²SCAN's and r²SCAN's rest on an extended curve.", "HSE06": 0.04, "DD-r²SCAN": 0.01, "HISS": 0.0}, {"member": "W_In–F_i", "note": "It lies on site 1 of In's 2 kinds (6 O at a mean 2.19 Å in the crystal). Its own record has further notes. DD-r²SCAN's and HISS's rest on an extended curve.", "HSE06": 0.04, "DD-r²SCAN": 0.0, "HISS": 0.0}, {"member": "Mg_Zn–W_In", "note": "It lies on site 1 of In's 2 kinds (6 O at a mean 2.19 Å in the crystal).", "HSE06": 0.08, "DD-r²SCAN": 0.0, "HISS": 0.0}, {"member": "W_In–Zn_Ga", "note": "It lies on site 2 of In's 2 kinds (6 O at a mean 2.19 Å in the crystal). r²SCAN's rests on an extended curve.", "HSE06": 0.09, "DD-r²SCAN": 0.0, "HISS": 0.0}]}, {"quantity": "the classical barrier to capturing a hole, in eV, where the level is in the gap and the curves give one under 2.5", "methods_and_checks": ["DFT, in supercells of 120 to 224 sites, with the screened hybrid HSE06, r²SCAN with 1/ε∞ of exact exchange (DD-r²SCAN), the middle-range hybrid HISS and plain r²SCAN. Each has its own band edges and its own curves, along the line between the two charges' minima. A small v is a vacancy. These missed their lab check: half of 16 in HSE06 were 0.12 to 2.3 eV where the measured activation energy is under 0.09, so a high one doesn't show that the real capture is slow."], "members": [{"member": "W_In", "note": "It lies on site 1 of In's 2 kinds (6 O at a mean 2.19 Å in the crystal). DD-r²SCAN's and HISS's rest on an extended curve."}, {"member": "W_In–v_Ga", "note": "It lies on site 2 of In's 2 kinds (6 O at a mean 2.19 Å in the crystal). DD-r²SCAN's and HISS's rest on an extended curve.", "HSE06": 0.01, "DD-r²SCAN": 0.04, "HISS": 0.0}, {"member": "W_In–v_Zn", "note": "It lies on site 1 of In's 2 kinds (6 O at a mean 2.19 Å in the crystal). Its own record has further notes. DD-r²SCAN's rests on an extended curve.", "DD-r²SCAN": 0.02, "HISS": 0.05}, {"member": "N_O–W_In", "note": "It lies on site 1 of In's 2 kinds (6 O at a mean 2.19 Å in the crystal) and site 2 of O's 4 kinds (1 Ga and 3 In at a mean 2.15 Å in the crystal)."}, {"member": "W_In–F_i", "note": "It lies on site 1 of In's 2 kinds (6 O at a mean 2.19 Å in the crystal). Its own record has further notes."}, {"member": "Mg_Zn–W_In", "note": "It lies on site 1 of In's 2 kinds (6 O at a mean 2.19 Å in the crystal). DD-r²SCAN's and HISS's rest on an extended curve."}, {"member": "W_In–Zn_Ga", "note": "It lies on site 2 of In's 2 kinds (6 O at a mean 2.19 Å in the crystal)."}]}]}